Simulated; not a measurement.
{"material": "amorphous SiO₂/largely crystalline HfO₂ with an oxide layer of 50% Yb and 50% Zr, at 3.6×10¹⁴ cations/cm²", "family": "thinner and thicker dipole layers between amorphous silica and largely crystalline hafnia", "design": {"dopant": "Zr", "codopant": "Yb", "share": 50, "cations": 4}, "added_cations_1e14_per_cm2": {"Yb": 1.81, "Zr": 1.81}, "method": "Learned potentials made this structure. NEP89 quenched the two films, and PET-MAD relaxed them, and then, with every mass set to 25 u, melted the middle of the stack at 5000 K, held it at 3200 K for 4.5 ps, cooled it to 1400 K in 9 ps and then to 100 K, and relaxed it. r²SCAN in VASP at 420 eV (PAW, Γ point, dipole correction) then relaxed it for up to 12 steps, towards 0.12 eV/Å. Atoms tagged 0 stayed where the potentials put them, and those tagged 2 moved as one body. A threshold shift is the vacuum step of a blank, which is the same stack with a layer of HfO₂, less this stack's. The learned potential is poor for open 4f shells, so it melted Lu in place of Yb, and only the DFT relaxation tells the two apart. There Yb is trivalent, with its 4f electrons held in the core, so their levels are left out of the gap. Our DFT code has no PAW file of Eu, Gd or Yb with 4f in the core, so VASP calculated these cells. The undoped ones are our DFT code's. The blank's layer has as many cations as this one. What HSE06 adds to the blank is taken from a blank with eight. No cell was tested for whether bonds still join the silica to the hafnia.", "check_against_measurements": "At this dose the method failed its check. With La, Al and Y, mean shifts from the blank were 0.165 V off, where predicting no shift gives 0.166, though the three came out in the measured order. From the stack with no layer, which wasn't the check's zero, they were 0.05 V off. The measured values were interpolated or scaled from other doses, and the other elements and quantities are unchecked at this one. No measured shift was compared for Yb. No measured shift was compared for Zr.", "limits": "There is no silicon channel, gate metal or fixed charge, and the layer was put at the interface by hand. The potentials have no explicit long-range electrostatics. PET-MAD's energies favour large dipoles more than r²SCAN's do, so it probably exaggerates differences between layers. The slab's free faces can set its gap. The melt's height is fixed by an assumed volume for each oxide, which the added thickness mostly repeats.", "note": "This is one small glass. Its step scatters from glass to glass by 0.6 to 1.2 V, depending on the layer, so only the mean of many is a prediction. A state's shares are of its weight inside VASP's PAW spheres, and another division would give other shares.", "zero_of_the_shifts": "The blank only adds HfO₂ to HfO₂, which should shift nothing, yet its vacuum step lies 0.21 ± 0.05 V from that of the stack with no layer, for an unknown cause. So the zero of these shifts is unsure by about that much, and those from the blank were mostly more negative than the measured ones. This layer's mean shift is negative from the blank and positive from the stack with no layer, so the calculation doesn't show which way it moves a threshold.", "threshold_shift_of_all_cells_V": {"mean": -0.121, "standard_error": 0.069, "cells": 128, "mean_from_the_stack_with_no_layer": 0.092}, "r2SCAN": {"vacuum_step_hafnia_less_silica_eV": -1.138, "slab_gap_eV": 4.29, "highest_filled_state_shares": {"O": 0.92, "Si": 0.0, "Hf": 0.07, "Zr": 0.0, "Yb": 0.01}, "lowest_empty_state_shares": {"O": 0.14, "Si": 0.0, "Hf": 0.84, "Zr": 0.02, "Yb": 0.0}, "threshold_shift_V": -0.738, "largest_force_left_eV_per_angstrom": 0.664, "dopants": {"Yb": {"effective_coordination_number": 4.72, "oxygen_bond_angstrom": 2.194, "share_of_its_oxygens_on_Si": 0.36, "share_of_its_oxygens_on_Hf": 0.73}, "Zr": {"effective_coordination_number": 4.94, "oxygen_bond_angstrom": 2.067, "share_of_its_oxygens_on_Si": 0.45, "share_of_its_oxygens_on_Hf": 0.55}}, "Si_O_Si_bridges": 45, "oxygens_on_one_Si": 6, "O_O_bonds": 0}, "structure_from_the_learned_potentials": {"cell_angstrom": [10.5, 10.5, 28.0], "elements": "O Si Si Si O O O Si O O O Si Si O Si O Si Si Si O Si O O Si O O O Si Si O O O O O Si O O Si O O Si O O O O Si O O Si O O O O Si O Si O O O Si Si O O Si O O O O O O O O Hf O O Hf O O O O Hf O O Hf Hf O Hf O O O Hf O Hf O O O O O Hf O Hf O O O Hf O O Hf O O Hf Hf O O Hf O O O O Hf Hf O O O O Hf O Hf O O Hf O O O Hf O O O Hf O Hf O O Hf Zr O Yb O Zr O O O O O Yb", "tags": "11100011111001000110111001011001110001011000001100101011000001110010000121212211121221122211111221212111221211112122221122111122221211222222112111111111111", "positions_angstrom": [[9.243, 6.203, 11.815], [4.143, 3.984, 11.664], [6.375, 7.405, 9.334], [1.159, 3.825, 6.142], [6.919, 7.622, 6.157], [6.469, 1.469, 6.379], [10.147, 4.276, 10.161], [7.709, 6.775, 11.846], [7.262, 9.834, 13.825], [7.682, 0.187, 11.272], [4.002, 10.185, 11.473], [8.874, 3.632, 6.467], [10.361, 4.846, 8.642], [2.063, 3.147, 14.587], [3.841, 4.795, 5.946], [1.033, 4.197, 7.728], [7.846, 0.888, 7.056], [7.135, 1.058, 10.057], [4.697, 9.959, 10.044], [4.77, 3.497, 5.546], [7.145, 2.958, 12.171], [0.218, 0.569, 10.777], [9.634, 7.133, 16.977], [8.081, 8.376, 7.041], [1.217, 0.791, 8.378], [6.71, 6.425, 13.068], [1.856, 8.238, 7.559], [0.413, 0.433, 12.388], [0.906, 10.183, 9.617], [8.982, 2.022, 6.76], [10.392, 9.069, 9.011], [7.394, 2.552, 10.62], [5.48, 8.535, 10.076], [8.064, 8.324, 11.823], [2.26, 1.358, 7.276], [3.602, 4.779, 7.545], [3.718, 9.927, 8.769], [8.14, 9.754, 12.481], [2.317, 4.683, 5.353], [8.43, 4.005, 12.42], [9.777, 4.693, 11.689], [7.567, 8.204, 8.601], [1.594, 2.268, 6.127], [10.159, 4.002, 5.516], [4.715, 6.122, 5.624], [6.066, 3.047, 6.43], [5.568, 3.365, 12.265], [5.568, 0.795, 9.858], [0.318, 7.854, 8.035], [0.245, 6.421, 8.808], [9.609, 10.21, 13.005], [8.157, 9.908, 6.5], [0.503, 1.937, 12.916], [4.162, 3.597, 8.487], [2.861, 3.054, 12.107], [2.752, 9.24, 11.937], [7.372, 3.883, 5.905], [3.384, 2.216, 8.088], [7.768, 0.681, 8.642], [3.17, 9.232, 7.393], [5.41, 7.195, 6.634], [4.144, 3.98, 10.043], [6.947, 6.385, 10.447], [1.545, 3.171, 13.079], [5.585, 6.609, 8.149], [2.811, 0.039, 6.499], [4.007, 5.379, 12.401], [9.612, 7.793, 6.914], [8.996, 4.578, 7.79], [4.389, 8.449, 6.702], [5.712, 3.369, 8.002], [1.718, 10.102, 12.86], [4.025, 0.106, 22.218], [9.546, 8.864, 18.926], [5.497, 0.107, 20.833], [2.687, 0.329, 18.437], [2.732, 8.863, 22.59], [8.018, 7.105, 20.639], [4.147, 1.744, 19.161], [6.966, 8.838, 18.878], [0.476, 2.188, 16.765], [8.021, 3.606, 20.64], [5.784, 1.77, 15.489], [4.025, 3.606, 22.221], [6.609, 5.359, 21.125], [4.403, 10.014, 17.671], [0.4, 5.495, 17.299], [5.492, 7.107, 20.831], [10.426, 1.856, 22.641], [10.426, 8.857, 22.644], [5.314, 1.411, 17.495], [9.38, 5.212, 18.629], [8.142, 3.604, 18.472], [6.924, 1.818, 18.862], [1.521, 5.494, 19.038], [2.772, 0.107, 20.632], [5.173, 8.855, 22.646], [1.82, 8.901, 18.888], [9.277, 3.606, 22.221], [4.515, 7.299, 17.534], [1.359, 5.361, 21.119], [9.144, 9.97, 16.661], [9.288, 1.896, 15.419], [1.518, 1.951, 18.959], [1.362, 1.858, 21.118], [0.241, 7.109, 20.828], [6.966, 7.003, 16.926], [6.612, 1.856, 21.126], [1.705, 3.816, 17.157], [9.433, 2.037, 18.103], [5.737, 8.658, 16.807], [8.244, 7.066, 18.498], [5.497, 3.607, 20.834], [6.842, 5.357, 18.977], [1.361, 8.859, 21.117], [0.246, 0.108, 20.828], [10.424, 5.358, 22.644], [5.17, 5.358, 22.647], [1.147, 0.194, 16.988], [3.13, 3.424, 18.56], [9.275, 7.107, 22.221], [8.023, 0.1, 20.64], [4.873, 3.498, 17.303], [7.355, 4.091, 16.676], [3.253, 1.75, 16.84], [8.264, 10.471, 18.446], [2.77, 3.609, 20.637], [9.28, 0.104, 22.22], [7.984, 5.359, 22.594], [7.986, 1.859, 22.596], [0.241, 8.845, 17.33], [2.73, 5.362, 22.59], [1.626, 7.153, 16.962], [7.445, 2.14, 13.531], [6.611, 8.857, 21.124], [2.766, 7.116, 20.635], [0.245, 3.609, 20.828], [2.734, 1.859, 22.59], [4.022, 7.108, 22.219], [5.174, 1.856, 22.647], [2.863, 6.994, 18.569], [6.807, 0.019, 16.927], [7.984, 8.856, 22.597], [5.558, 5.444, 17.257], [7.632, 0.746, 15.126], [4.026, 5.278, 18.695], [8.471, 3.784, 14.874], [3.367, 7.972, 12.691], [4.785, 6.778, 13.686], [5.165, 8.265, 15.014], [0.544, 4.426, 12.664], [4.768, 5.316, 15.278], [10.114, 4.191, 16.015], [1.917, 9.176, 10.484], [4.077, 3.167, 15.279]]}, "structure_after_r2SCAN": {"cell_angstrom": [10.5, 10.5, 28.0], "elements": "O Si Si Si O O O Si O O O Si Si O Si O Si Si Si O Si O O Si O O O Si Si O O O O O Si O O Si O O Si O O O O Si O O Si O O O O Si O Si O O O Si Si O O Si O O O O O O O O Hf O O Hf O O O O Hf O O Hf Hf O Hf O O O Hf O Hf O O O O O Hf O Hf O O O Hf O O Hf O O Hf Hf O O Hf O O O O Hf Hf O O O O Hf O Hf O O Hf O O O Hf O O O Hf O Hf O O Hf Zr O Yb O Zr O O O O O Yb", "tags": "11100011111001000110111001011001110001011000001100101011000001110010000121212211121221122211111221212111221211112122221122111122221211222222112111111111111", "positions_angstrom": [[9.27, 6.499, 11.676], [4.159, 4.416, 11.578], [6.353, 7.446, 9.346], [1.159, 3.825, 6.142], [6.919, 7.622, 6.157], [6.469, 1.469, 6.379], [10.154, 4.326, 10.152], [7.712, 6.946, 11.955], [7.25, 10.27, 13.96], [7.616, 0.289, 11.283], [3.996, 10.214, 11.487], [8.874, 3.632, 6.467], [10.361, 4.846, 8.642], [1.487, 3.305, 14.598], [3.841, 4.795, 5.946], [1.033, 4.197, 7.728], [7.846, 0.888, 7.056], [7.107, 1.12, 10.028], [4.684, 10.01, 10.044], [4.77, 3.497, 5.546], [7.119, 3.266, 11.896], [0.01, 0.624, 10.656], [9.208, 7.981, 16.699], [8.081, 8.376, 7.041], [1.217, 0.791, 8.378], [6.901, 6.37, 13.264], [1.856, 8.238, 7.559], [0.311, 0.735, 12.244], [0.818, 10.244, 9.589], [8.982, 2.022, 6.76], [10.392, 9.069, 9.011], [7.367, 2.669, 10.421], [5.468, 8.592, 10.07], [7.895, 8.511, 12.166], [2.26, 1.358, 7.276], [3.602, 4.779, 7.545], [3.718, 9.927, 8.769], [8.065, 10.025, 12.61], [2.317, 4.683, 5.353], [8.41, 4.27, 12.19], [9.774, 4.975, 11.588], [7.567, 8.204, 8.601], [1.594, 2.268, 6.127], [10.159, 4.002, 5.516], [4.715, 6.122, 5.624], [6.066, 3.047, 6.43], [5.626, 3.862, 11.997], [5.534, 0.858, 9.837], [0.318, 7.854, 8.035], [0.245, 6.421, 8.808], [9.571, 10.541, 13.008], [8.157, 9.908, 6.5], [0.487, 2.327, 12.413], [4.162, 3.597, 8.487], [2.988, 3.659, 12.543], [2.617, 9.481, 11.954], [7.372, 3.883, 5.905], [3.384, 2.216, 8.088], [7.768, 0.681, 8.642], [3.17, 9.232, 7.393], [5.41, 7.195, 6.634], [3.936, 3.976, 10.031], [6.9, 6.548, 10.577], [1.388, 3.525, 13.014], [5.585, 6.609, 8.149], [2.811, 0.039, 6.499], [4.145, 5.951, 11.965], [9.612, 7.793, 6.914], [8.996, 4.578, 7.79], [4.389, 8.449, 6.702], [5.712, 3.369, 8.002], [1.663, 10.52, 12.77], [3.596, 0.892, 21.897], [9.129, 9.681, 18.62], [5.068, 0.894, 20.512], [2.309, 1.087, 18.143], [2.303, 9.65, 22.269], [7.588, 7.892, 20.318], [3.74, 2.514, 18.882], [6.545, 9.588, 18.575], [0.148, 2.898, 16.354], [7.591, 4.393, 20.319], [5.465, 2.548, 15.252], [3.596, 4.393, 21.9], [6.18, 6.146, 20.804], [4.009, 10.766, 17.358], [-0.046, 6.308, 16.92], [5.063, 7.894, 20.51], [9.997, 2.643, 22.32], [9.996, 9.644, 22.322], [4.94, 2.168, 17.257], [8.945, 5.984, 18.25], [7.759, 4.359, 18.2], [6.516, 2.598, 18.602], [1.069, 6.312, 18.712], [2.342, 0.894, 20.311], [4.744, 9.642, 22.325], [1.388, 9.676, 18.579], [8.848, 4.393, 21.9], [4.075, 8.039, 17.165], [0.929, 6.148, 20.798], [8.785, 10.843, 16.384], [8.999, 2.771, 15.108], [1.12, 2.696, 18.66], [0.933, 2.645, 20.797], [-0.188, 7.896, 20.507], [6.553, 7.731, 16.673], [6.183, 2.643, 20.805], [1.206, 4.583, 16.875], [8.998, 2.811, 17.752], [5.352, 9.382, 16.513], [7.833, 7.847, 18.203], [5.068, 4.394, 20.513], [6.404, 6.131, 18.703], [0.932, 9.646, 20.795], [-0.183, 0.895, 20.506], [9.994, 6.145, 22.322], [4.741, 6.144, 22.326], [0.792, 0.956, 16.666], [2.689, 4.174, 18.255], [8.846, 7.894, 21.9], [7.594, 0.887, 20.319], [4.444, 4.244, 17.044], [6.922, 4.849, 16.453], [2.884, 2.491, 16.597], [7.866, 11.268, 18.182], [2.34, 4.396, 20.316], [8.85, 0.891, 21.899], [7.554, 6.146, 22.273], [7.557, 2.646, 22.274], [-0.156, 9.636, 17.037], [2.3, 6.149, 22.269], [1.204, 7.949, 16.642], [7.241, 2.398, 13.212], [6.181, 9.644, 20.803], [2.336, 7.903, 20.314], [-0.185, 4.396, 20.507], [2.304, 2.646, 22.268], [3.593, 7.895, 21.898], [4.744, 2.643, 22.326], [2.425, 7.76, 18.248], [6.411, 0.761, 16.703], [7.554, 9.643, 22.276], [5.139, 6.169, 17.049], [7.428, 1.457, 14.984], [3.568, 6.045, 18.392], [7.949, 4.694, 14.6], [2.991, 8.188, 12.796], [4.666, 7.22, 13.518], [5.0, 8.849, 14.671], [0.574, 4.85, 12.538], [4.364, 5.912, 15.007], [9.667, 5.266, 15.46], [1.85, 9.344, 10.502], [3.666, 3.744, 15.036]]}, "run_times": ["melt and quench of 2 cells with the learned potential PET-MAD, 64 runs (155 atoms): 2,494 to 3,785 s each on 4 vCPUs (AMD EPYC, Intel Xeon).", "r²SCAN relaxation in VASP, 128 runs (155 atoms): 905 to 5,719 s each on 16 vCPUs (AMD EPYC, Intel Xeon).", "HSE06 single point in VASP, 4 runs (155 atoms): 1,157 to 1,692 s each on 16 vCPUs (AMD EPYC, Intel Xeon)."]}